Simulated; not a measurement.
{"fragment": "Si", "formula": "Si", "covered_by": "O*, 8 in the cell, or 5.9 a nm²", "face": "Mo₃Si(110)", "about": "Part of a network of reactions for the thermal atomic layer deposition of Mo3Si on itself. The slab was cut from the crystal at rev-vdW-DF2's lattice (a = 4.891 Å), and is 6.7 Å thick, with its lowest 44% of atoms held and Si outermost. In rev-vdW-DF2 it had the lowest surface energy of 15 endings of 5 low-index faces that aren't polar, each in its smallest cell, at chemical potentials midway between those of the film's equilibria with its two neighbouring solids. In rev-vdW-DF2's tests of this slab with Cl, CO and an adatom, a finer k-mesh than the energies' moved an energy of adsorption by up to 0.008 eV (0.5%), a wider cell (where the site was the same) by 0.005 eV (0.3%), and more held layers by 0.05 eV (3.1%), where the percentages are of those energies' mean size.", "method": "Plane-wave PAW DFT in our DFT code. rev-vdW-DF2 made the structures and vibrations, from starts that learned potentials proposed, and r²SCAN+rVV10, optB88-vdW and RPBE are single points on those structures. optB88-vdW is close kin to rev-vdW-DF2, so their agreement shows little. RPBE has no dispersion, so it binds large fragments too weakly, to the slab and to each other. A star marks what is adsorbed. Energies are electronic, with no zero-point energy unless they say so. PET-MAD ran with D3 dispersion. The slab is Mo48Si24, with its lowest 32 atoms held, in a cell of 1.35 nm² by 22.5 Å, with a dipole correction. Its k-mesh is 2×2 shifted for structures and 3×3 shifted for energies, which are extrapolated from a Gaussian smearing of 0.2 eV. Each energy had a search for lower electronic states. rev-vdW-DF2's also tested for a magnet, and the other methods have spin only where it found one. In a bond or a structure the slab's atoms are marked (s) and the layer's (l), and z is from the slab's highest atom under the layer alone. Atoms count as bonded within 1.22 times the sum of their covalent radii plus 0.1 Å, and hollows of different stacking aren't told apart. Wavenumbers are with the slab held still, so by the reduced mass the stretch of a bond to one of its atoms is too low, by up to about half where that atom is much the lighter. The layer is held still too, so the stretch of a heavy atom's bond to one of its light atoms can be several times too low. The layer's copies are spectators, and whatever the equation names is added to them. Every structure has that same count, which stay whole on the slab but are arranged anew, and its energy is taken against the layer alone, as its own search arranged it, which needn't be the lowest way. What is added can squeeze the spectators into the rest of a small cell, which can cost more than on a wide face at this coverage. Only a metal atom that is added, bare or in a complex, may bond to spectators, and not if one of its ligands is their like. Any other bond to one counts as another species, and so as another step. Whether such a layer would form, or last at a process's temperature, isn't tested here.", "the_layer_alone_in_rev-vdW-DF2": {"copies_by_their_bonds": {"O to 2 Mo and 1 Si": 8}}, "known_errors": ["Against 9 binding energies of H, O and small molecules on Ru, Rh and Ir, derived from measurements, the mean absolute error was 0.33 eV (29% of the mean size) in rev-vdW-DF2, 0.49 (43%) in r²SCAN+rVV10, 0.33 (29%) in optB88-vdW and 0.29 (25%) in RPBE. In rev-vdW-DF2, all of them were too strong. RPBE's error is mostly that of NH₃ and two alkanes, which it binds too weakly or not at all. In rev-vdW-DF2, 7 differences between them of over 0.2 eV (0.61 on average) were 25% off, and 100% had the right sign. So rev-vdW-DF2 missed our pass mark (0.2 eV and 25%, with differences under 50% off and 85% right in sign). Trends between faces are barely tested. No measured case had a halogen, a precursor or a large ligand, or was on Mo or a compound.", "No measured case had B, Si, P, a bare cluster or a C–C scission, and the error in an energy of formation grows with each atom.", "That check is of clean faces. Among spectators only two values were checked, water's binding among O on Ru and CO's barrier to burning among O on Rh (with 0.44 of a layer, against the measured 0.5), and the mean absolute error was 0.18 eV (20% of the mean size) in rev-vdW-DF2, 0.33 (37%) in r²SCAN+rVV10, 0.18 (21%) in optB88-vdW and 0.27 (30%) in RPBE. These are too few for a pass.", "A lower arrangement may exist. A fragment that is no step's reactant has seldom had such a start.", "Of 161 random states and tops on covered faces, a search twice as long from another seed found one lower by over 0.1 eV for 29 (18%), by 1.12 eV at most, and only a higher one for 25. It found one for 1 of the 2 that had none.", "In 14 random cases with no spin in the narrower cells, VASP's r²SCAN+rVV10 gave the saddles' heights over their two ends within 0.008 eV of this program's on average (1.0% of their mean size), and 0.04 eV at worst."], "search": "The learned potential PET-MAD relaxed 64 starts, and then 32 changes to the lowest. Some were set aside, as it bonded to a spectator (3 starts). Another learned potential relaxed the lowest again. DFT relaxed 5 of the proposed structures.", "reaction": "SiH4(g) → Si* + 2 H2(g)", "its_energy_eV": {"covered": {"rev-vdW-DF2": -0.34, "r²SCAN+rVV10": -0.38, "optB88-vdW": -0.16, "RPBE": 0.0, "range": "0.38 eV, 173% of their mean size (0.22 eV without RPBE)", "signs": "too near zero to tell"}, "clean": {"rev-vdW-DF2": -0.57, "r²SCAN+rVV10": -0.52, "optB88-vdW": -0.39, "RPBE": -0.3}}, "rise_from_the_clean_face_eV": {"rev-vdW-DF2": 0.23, "r²SCAN+rVV10": 0.14, "optB88-vdW": 0.22, "RPBE": 0.29, "range": "0.15 eV, 68% of their mean size (0.09 eV without RPBE)", "signs": "agree"}, "in_rev-vdW-DF2": {"bonded": "Si to 3 Mo and 2 Si", "bonded_on_the_clean_face": "Si to 3 Mo and 1 Si", "bonds_to_the_slab_Å": {"Si1–Si(s)": [2.36, 2.68], "Si1–Mo(s)": [2.5, 2.72, 2.99]}, "bader_charge_e": -0.08, "work_function_eV": {"the_layer_alone": 5.3, "with_it": 5.32}, "wavenumbers_cm-1": "83 236 318", "to_the_nearest_spectators_Å": ["Si1–O(l) 3.49", "Si1–O(l) 3.68", "Si1–O(l) 5.16"], "structure_Å": "Si1 0.00 0.00 0.83; Mo(s) 0.43 -1.02 -1.66; Mo(s) -1.58 0.37 -1.68; Mo(s) 0.92 1.76 -0.69; Si(s) 2.53 -0.22 -0.03; Si(s) -1.57 -1.60 0.08; O(l) -1.51 -3.14 0.79; O(l) 1.67 -3.26 0.50; O(l) -4.31 -2.84 0.82"}, "run_times": ["a search for a fragment's layers with the learned potential PET-MAD (104 atoms): 3,660 s on 16 vCPUs (AMD EPYC).", "anneals by molecular dynamics, and relaxations with a learned potential, and not DFT (80 atoms): 89 s on one shared H100.", "relaxations with a learned potential, and not DFT, 2 runs (80 to 81 atoms): 1 to 2 s each on one shared H100.", "rev-vdW-DF2 relaxation of a slab in our DFT code, 10 runs (80 to 81 atoms): 61 to 150 s each on 16 vCPUs (AMD EPYC, Intel Xeon).", "rev-vdW-DF2 single point on a slab in our DFT code, with a search for lower electronic states, 4 runs (80 to 81 atoms): 67 to 1,001 s each on 16 vCPUs (AMD EPYC, Intel Xeon).", "a search for a fragment's poses with the learned potential PET-MAD (73 atoms): 58 s on 16 vCPUs (AMD EPYC).", "a search for a fragment's poses among spectators with the learned potential PET-MAD (81 atoms): 283 s on 16 vCPUs (Intel Xeon).", "r²SCAN+rVV10 single point on a slab in our DFT code, with a search for lower electronic states, 2 runs (80 to 81 atoms): 158 to 491 s each on 16 vCPUs (AMD EPYC, Intel Xeon).", "optB88-vdW single point on a slab in our DFT code, with a search for lower electronic states, 2 runs (80 to 81 atoms): 61 to 75 s each on 16 vCPUs (AMD EPYC, Intel Xeon).", "RPBE single point on a slab in our DFT code, with a search for lower electronic states, 2 runs (80 to 81 atoms): 51 to 64 s each on 16 vCPUs (AMD EPYC).", "rev-vdW-DF2 force constants of an adsorbate by finite differences in our DFT code (81 atoms): 151 s on 16 vCPUs (Intel Xeon)."]}